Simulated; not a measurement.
{"formula": "Ca3Pd3Ga2", "space_group": "Cmcm", "property": "optical response and colour of a metal", "method": {"name": "r²SCAN", "program": "dft", "known_error": "In our tests on 21 metals, its reflectance near 633 nm missed the measured one by 4 percentage points in the median, but by 19 to 28 in copper, TiN and AuAl₂, and in an earlier test by 38 in VN."}, "notes": ["The spectrum is that of independent particles, without local fields or spin–orbit coupling. The free electrons' damping isn't calculated, but taken as 0.1 eV. The transitions between bands are smeared by 0.1 eV, and their lifetimes, which would smooth peaks and dips, are left out.", "A reflectance is a flat surface's at normal incidence, and the colour is that of its mirror reflection in daylight. They and ε are means over polarisations. The film is free-standing and has that mean ε, and the sunlight is AM1.5G. The sphere is far smaller than the wavelength, and a value for a range is a mean over photon energy.", "The lowest plasmon is taken as the first energy at which ε₁ rises through zero with an ε₂ under 2, or under 5 if that zero is sharp. The strongest peak of energy loss can lie far higher. Over 8 eV ε₁ often grazes zero, so the plasmon can be many eV wide, and another zero could have counted. Its energy hasn't been tested against measurement."], "values": {"unscreened_plasma_energy_of_free_electrons_eV": 3.53, "least_unscreened_plasma_energy_over_polarisations_eV": 2.15, "polarisation_of_plasmon_and_onset": "along a", "lowest_plasmon_eV": 10.94, "interband_onset_eV": null, "reflectance_percent": {"450 nm": 50, "550 nm": 64, "633 nm": 67, "650 nm": 68}, "permittivity_at_633_nm": {"ε1": -9.9, "ε2": 12}, "interband_ε2": {"0.5 eV": 80, "0.75 eV": 61, "1 eV": 41, "1.25 eV": 28, "1.5 eV": 22, "2 eV": 12, "3 eV": 6.5, "5 eV": 4.1}, "plasmonic_quality_−ε1/ε2_at_633_nm": 0.82, "colour_CIELAB": {"L*": 84, "a*": -3, "b*": 12, "C*": 12}, "sunlight_absorbed_by_an_opaque_piece_percent": 33, "daylight_through_a_10_nm_film_percent": 38, "width_of_hyperbolic_range_eV": 0.0, "absorption_of_a_small_sphere_in_water_um2_per_um3": {"400 to 700 nm": 31, "700 to 1350 nm": 4.3}, "mean_interband_ε2_from_800_to_2500_nm": 43}, "structure": {"cell": {"a": 4.333, "b": 10.882, "c": 14.494}, "sites": [["Ca", "4c", 0, 0.1321, 0.25], ["Ca", "8f", 0, 0.4199, 0.1089], ["Pd", "4c", 0, 0.8239, 0.25], ["Pd", "8f", 0, 0.1199, 0.0381], ["Ga", "8f", 0, 0.2855, 0.5931]], "relaxed_in": "r²SCAN", "starting_structure": "a calculated one from the Alexandria database"}, "ground_state": {"method": "r²SCAN", "program": "dft", "energy_above_hull_meV_per_atom": 46, "magnetic_order": "none"}, "notes_on_the_results": {"notes": ["The free electrons' plasma energy is 3.53 eV (4.1 along a, 2.2 along b and 4.0 along c). The plasmon is given for light polarised along a, where the crystal conducts best. That polarisation's ε₁ first rises through zero at 6.57 eV, but with an ε₂ of 2.2 that is too damped to count as a plasmon. With such a loss a zero counts only if its width is under a fifth of its energy, and this one's width is 1.54 eV. The lowest zero that is sharp, or has little loss, is the plasmon at 10.94 eV. By axis, the lowest plasmons are: none under 8 eV (a zero at 6.57 eV is too damped) along a, none under 8 eV (a zero at 0.32 eV is too damped) along b and 6.60 eV along c.", "For light polarised along a, the ε₂ of the transitions between bands is already over 1 at 0.3 eV, the lowest energy that is looked at, so no onset is given. A clear window, in which it stays under 1 just above the plasmon, is looked for only where the plasmon lies under 5 eV.", "At 633 nm, depending on the polarisation, it reflects 69% along a, 63% along b and 68% along c, a contrast of 5 points by the unrounded values.", "The absorption of a small sphere of it in water has no strong, clear peak between 0.5 and 5 eV, but rises to 95 μm² per μm³ by 5 eV. The sphere's plasmon needs ε₁ near −3.5 and a small ε₂.", "From 0.33 eV to 0.59 eV, ε₁ is negative for one polarisation and positive for another, and that is the widest of several such stretches. But to count as hyperbolic it has to be larger in size than ε₂ in both, and no such range is 0.05 eV wide. Within that stretch it comes nearest at 0.48 eV, where ε is −45 + 95i along a, 6.5 + 77i along b and −84 + 107i along c."]}, "run_times": {"this_property": ["r²SCAN single point with independent-particle optics (16 atoms, 160 k-points, 40-point k-mesh for the optics, 269 bands, k·p interpolation between the k-points): 4.5 min on 4 vCPUs (Intel Xeon)."]}}